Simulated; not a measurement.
{"formula": "Ba2P2TeO9", "space_group": "P-1", "property": "point defect", "of": {"defect": "Sb on Te's site"}, "method": {"name": "r²SCAN supercell at one k-point, searched from several starting structures in PBEsol, corrected for its size, and set against HSE06's band edges", "program": "VASP 6.6.1, with our DFT code for the band edges and the permittivity, and pydefect 0.10.1 for the correction", "known_error": "Twenty donors' levels were 0.15 eV from measured ones on average, but the seven deeper than 0.1 eV were 0.4 off and the worst 1.4, and localised holes were up to 0.8 eV too deep; formation energies were 0.5 eV off for Schottky and Frenkel pairs, nearly all in halides, and a like calculation of neutral oxygen vacancies was 0.8 eV off."}, "notes": ["Charges from +1 to −1 were calculated, in a supercell of 84 atoms whose images lie 10.3 Å apart. There, at one mean-value k-point, away from Γ, VASP relaxed nine defect structures with PBEsol, and then, with r²SCAN, the best at each charge that the defect held. A relaxation stops, often at its first step in the second functional, once it is predicted to gain under 4 meV more in the first or 8 meV in the second, and that gain is counted. One that runs out of steps may have up to 50 meV left. The size correction (after Kumagai and Oba) uses a static permittivity of 8.0 to 15.3 by axis.", "The remaining notes are on the crystal's structure and ground state.", "The gap in r²SCAN is typically 20 to 30% too narrow, by our tests."], "caution": "Some of these results are doubtful; see the notes after them.", "structure": {"cell": {"a": 6.955, "b": 7.407, "c": 8.934, "alpha": 76.84, "beta": 80.1, "gamma": 75.66}, "sites": [["Ba", "2i", 0.1027, 0.3834, 0.2434], ["Ba", "2i", 0.3673, 0.8052, 0.4173], ["P", "2i", 0.1381, 0.1213, 0.6463], ["P", "2i", 0.3775, 0.5193, 0.8172], ["Te", "2i", 0.3525, 0.8883, 0.9555], ["O", "2i", 0.0366, 0.7083, 0.3494], ["O", "2i", 0.0687, 0.9352, 0.6745], ["O", "2i", 0.199, 0.5261, 0.94], ["O", "2i", 0.2767, 0.1104, 0.7763], ["O", "2i", 0.2799, 0.149, 0.4942], ["O", "2i", 0.3302, 0.5211, 0.6568], ["O", "2i", 0.3792, 0.0726, 0.0998], ["O", "2i", 0.4476, 0.6544, 0.1439], ["O", "2i", 0.4688, 0.6999, 0.8051]], "relaxed_in": "r²SCAN", "starting_structure": "a calculated one from the Materials Project"}, "values": {"host_band_gap_eV": 5.16, "stable_charges": [1, 0, -1], "transition_levels": [{"charges": "+1/0", "above_valence_band_eV": null, "below_conduction_band_eV": null}, {"charges": "0/-1", "above_valence_band_eV": 2.02, "below_conduction_band_eV": 3.14, "kind": "hole localised at the defect"}], "formation_energy_with_fermi_level_at_valence_band_top_eV": {"+1": -0.78, "0": 0.74, "-1": 2.75}, "formation_energy_with_fermi_level_in_mid_gap_eV": 0.17, "growth_for_these_energies": {"favours_the_defect": "most", "chemical_potentials_from_elements_at_0_K_eV": {"Sb": -1.52, "Te": -0.29}, "in_equilibrium_with": ["solid Ba₂P₂O₇ from the Materials Project", "solid BaSb₂O₆ from the Materials Project", "solid Ba₃Sb₂(PO₄)₄ from OQMD"]}, "unpaired_electrons": {"+1": 0, "0": 1, "-1": 0}}, "ground_state": {"method": "r²SCAN", "program": "our DFT code", "energy_above_hull_meV_per_atom": 0, "magnetic_order": "none"}, "notes_on_the_results": {"notes": ["Aligned by the mean electrostatic potential, HSE06's valence-band top lies 0.75 eV below r²SCAN's, and its conduction-band bottom 0.31 eV above r²SCAN's, whose gap is 4.10 eV with the supercell's settings. These values leave out spin–orbit coupling, which narrows the ground state's gap by 0.03 eV. Unless it is said below, a deep level stays put while those edges move, so its depth changes by that edge's shift.", "The level (+1/0) isn't settled, since if the localised hole comes out too deep, it comes out too near the valence band. The crossing (+1/−1) doesn't depend on that, and lies 1.77 eV above the valence-band top. At the level (0/−1) the hole is localised on and around one Sb (one with 5 O neighbours). Its energy is taken from the orbital that it empties, in the distorted cell with that orbital filled, since r²SCAN would spread it out, and moves with the valence-band top from r²SCAN to HSE06. In our tests holes that spread this far over their neighbours came out 0.2 to 0.3 eV too deep in a cell of the usual size.", "At a charge of −1, it has 5 O at 2.05 to 2.29 Å, where Te had 5 O at 1.92 to 2.18 Å. At a charge of +1, it has 5 O at 1.90 to 1.99 Å, where Te had 5 O at 1.92 to 2.18 Å, and lies 0.5 Å off the site, and one O atom has moved 1.0 Å off its site. At a charge of 0 the defect has the localised hole. 40% of its orbital is on one Sb, with 45% in all on four O nearby. The Sb's 5 bonds to O, of 2.05 to 2.29 Å, shorten by between 0.08 and 0.18 Å. The Sb moves 0.22 Å relative to those neighbours.", "The following capture's numbers are only for information, and aren't settled, since the carrier is loosely trapped, and in GaN such a one's emission came out 0.8 eV too low. At a charge of 0 the defect can capture an electron from the conduction-band bottom, which frees 3.14 eV. The atoms then move, by 4.2 amu^½ Å in mass-weighted distance, and give 1.49 eV to phonons, so the emission peaks at 1.65 eV. Of that relaxation, 0.44 eV is the correction for the cell's size, mostly for the ions' polarisation beyond it. The motion and its forces are only those within the cell. By the forces that set off that motion, the phonons' mean energy is 69 meV, and so the Huang–Rhys factor is 21. That makes the band 0.76 eV wide at half its height in the cold, and 0.81 eV at 300 K. The two states' parabolas cross 0.46 eV up, which is the classical barrier to capture without light. Any error in HSE06's gap passes into these energies.", "By this method a hole also traps itself in the perfect crystal, by 1.00 eV, so no more than the rest of its depth binds it to the defect.", "These numbers aren't settled, and are only for information. Counted from the valence-band top, the runs put the level (+1/0) at 1.52 eV.", "O₂ is taken as no richer than at 1000 K and 1 bar, and all else is at 0 K. With the Fermi level less than 0.78 eV above the valence-band top, or less than 2.41 eV below the conduction-band bottom, its energy is below zero, so it would form until it had pushed the Fermi level back.", "The charge 0 is stable by only 0.25 eV, which is within this method's error, so it may not be stable at all. Only the nearest neighbours are listed, so longer bonds may be left out. HSE06 often makes so wide a gap too narrow, by a few tenths of an eV or, in the widest, by over 2 eV, so levels may lie further from one edge or both than is given, and one just inside the true gap may be missed. The edges' error also passes into the formation energies of charged states, and of those with a shallow or localised carrier."]}, "run_times": {"this_property": ["Our DFT code, r²SCAN single point (28 atoms, 24 k-points): 24 s on 4 vCPUs (AMD EPYC).", "Our DFT code, HSE06 single point with band energies (28 atoms, 18 k-points, bands at 3 k-points): 4.6 min on 16 vCPUs (AMD EPYC).", "Our DFT code, r²SCAN single point with band energies (28 atoms, 48 k-points, bands at 4 k-points): 13 s on 16 vCPUs (AMD EPYC).", "Our DFT code, r²SCAN DFPT Γ-point phonons, permittivity and Born charges with their ground state (28 atoms, 24 k-points, further k-points of its own for the field's response): 83 s on 16 vCPUs (AMD EPYC).", "pydefect, finite-size charge corrections, 15 runs: 2 to 3 s each on 4 vCPUs (AMD EPYC), summing to 37 s.", "Its runs, timed or not, include those on the perfect crystal, and any on an element, but not those behind its hull of competing phases."]}}